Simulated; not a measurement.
{"formula": "Sn5Bi", "space_group": "P6/mmm", "property": "Bader charges", "method": {"name": "r²SCAN, with Bader's analysis of the density", "program": "our DFT code", "known_error": "In our tests on over 100 crystals, our DFT code's and VASP's mean charges of an element differed by 0.01 e in the median, and by about 0.3 e at most, in perchlorates, where our DFT code's match a calculation with all the electrons."}, "notes": ["Sites are numbered by element in the order of the structure's list, and are given only where an element's atoms differ by 0.05 e or more.", "A Bader charge is not an oxidation state: in a salt it's usually smaller, and in an alloy it also counts how the atoms share the space.", "Our own script averages the atoms' charges, and gives any maximum of the density on a bond between two like atoms of a non-metal or metalloid to those atoms.", "Electrons between the atoms, as in an electride, count as an atom's unless the density has a maximum there.", "The values leave out spin–orbit coupling.", "The remaining notes are on the crystal's structure and ground state.", "r²SCAN puts grey tin, the reference for Sn, about 0.1 eV per atom too far below white tin, the metal (against the real difference in Mehl et al., arXiv:2010.07168). So a metal's formation energy can be about 0.1 eV too high for each Sn atom, as our fit to measured intermetallics also finds, with a wide scatter. That changes its energy above the hull only where elemental Sn is a competing phase."], "values": {"mean_charges_e": {"Sn": 0.02, "Bi": -0.12}, "charges_of_unlike_sites_e": {"Sn1": 0.06, "Sn2": 0.0, "Sn3": 0.03}, "mean_basin_volumes_Å3": {"Sn": 28.3, "Bi": 31.0}}, "structure": {"cell": {"a": 5.679, "c": 6.183}, "sites": [["Sn", "1a", 0, 0, 0], ["Sn", "2c", "1/3", "2/3", 0], ["Sn", "2d", "1/3", "2/3", 0.5], ["Bi", "1b", 0, 0, 0.5]], "relaxed_in": "r²SCAN", "starting_structure": "a calculated one from the Alexandria database"}, "ground_state": {"method": "r²SCAN", "program": "our DFT code", "energy_above_hull_meV_per_atom": 148, "magnetic_order": "none"}, "run_times": {"this_property": ["Our DFT code, r²SCAN single point with Bader charges (6 atoms, 648 k-points): 14 s on 4 vCPUs (Intel Xeon)."]}}